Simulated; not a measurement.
{"formula": "YFe4Zn8", "space_group": "I4/mmm", "property": "magnetocrystalline anisotropy and orbital moments", "method": {"name": "r²SCAN with spin–orbit coupling, in the projected form, by second variation, summed by tetrahedra, without the spins' canting", "program": "dft", "known_error": "On 20 ferromagnetic metals in our tests, given their measured structures and orders, it had the measured easy direction for 16 and the anisotropy constant within a factor of two for 10, but another order can reverse its sign. r²SCAN has no unique form for spins that can tilt. On 60 random magnets with small cells, in the DFT code but with smearing, older PAW data and coarser k-meshes, the spin–orbit part in its multicollinear form, which we trust less, differed from the projected form's by a median of 21%, and had the other sign for 6."}, "notes": ["The anisotropy is for 0 K, and includes the dipolar energy. We haven't tested the orbital moments against measurements.", "The remaining notes are on the crystal's structure and ground state.", "r²SCAN puts the magnetic metals Cr, Fe and Co too low in energy beside many of their compounds, so one that has been made can seem unstable, most of all where that element is among its competing phases.", "r²SCAN can give a metal moments that are too large, or that the real one lacks, and can choose the wrong order."], "structure": {"cell": {"a": 8.721, "c": 5}, "sites": [["Y", "2a", 0, 0, 0], ["Fe", "8f", 0.25, 0.25, 0.25], ["Zn", "8i", 0.3431, 0, 0], ["Zn", "8j", 0.2717, 0.5, 0]], "relaxed_in": "r²SCAN", "starting_structure": "a calculated one from the Alexandria database"}, "values": {"anisotropy_constant_MJ_per_m3": -0.58, "anisotropy_energy_meV_per_magnetic_atom": -0.17, "easy_plane_at_right_angles_to": "c", "direction_is_clear_of_the_k_point_error": true, "orbital_moments_μB": {"spins along c": {"Fe": 0.055}, "spins along a": {"Fe": 0.057}}}, "ground_state": {"method": "r²SCAN", "program": "dft", "energy_above_hull_meV_per_atom": 112, "magnetic_order": "antiferromagnetic"}, "notes_on_the_results": {"notes": ["In the calculated order, spins are parallel out to 2.50 Å, and opposed in all of the Fe–Fe pairs at 4.36 Å and in none at 5.00 Å. The real crystal's pattern can be another.", "Spin–orbit coupling is added to the collinear state by second variation. In r²SCAN the spin moments within atomic spheres are Fe ±2.68 μB.", "The spins lie in the plane at right angles to c. Along c they cost 0.172 meV per magnetic atom more, so K = −0.58 MJ/m³, to within about 0.01 from the k-points and how they are summed.", "In meV per magnetic atom, the energy along a less that along c is made of −0.250 from spin–orbit coupling in second variation with smearing, −0.003 from removing the smearing and +0.081 from the dipolar fields between the atoms (without a sample's shape). Half the change in each element's spin–orbit energy is Y +0.016, Fe −0.251, Zn −0.010. That splits what two elements cause together equally between them, and would add up to the first part if second order were exact.", "Orbital moments are means over a site's atoms, projected on orthogonalised (Löwdin) atomic orbitals, in second variation, and positive where parallel to the atom's spin.", "The dipolar part is summed over the spin density of the run without spin–orbit coupling. It leaves out each atom's field on itself, taking an atom to be all the points that lie nearest to it. With touching spheres as the atoms, it would be +0.079 meV per magnetic atom, in place of +0.081.", "In its projected form, r²SCAN sees the spin density only along the direction that is being tested, so a tilt of the spins away from that direction has no exchange field. Symmetry lets the spins cant when they lie along some of these directions. The projected form leaves out the energy of that canting, which can exceed the whole anisotropy, and reverse its sign.", "The finest k-mesh has 2,880 points. The directions' energies are summed on it by tetrahedra, which have no smearing but converge more slowly with the k-mesh. The density, the spin and orbital moments and the elements' shares have a Gaussian smearing of 0.1 eV. The PAW data and the cutoff, of 561 eV, are the defaults of the DFT code."]}, "run_times": {"this_property": ["r²SCAN single point (13 atoms, 360 k-points, spin-polarised): 52 s on 8 vCPUs (Intel Xeon).", "NumPy and SciPy, dipolar sum over the spin density: 10 s on 8 vCPUs (Intel Xeon).", "r²SCAN single point with force-theorem magnetic anisotropy, continued from the converged state (13 atoms, 360 k-points, 2,880-point k-mesh for the non-self-consistent bands, spin-polarised): 9.6 min on 8 vCPUs (Intel Xeon).", "Together these used 85 vCPU-minutes."]}}